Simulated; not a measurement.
{"step": "CHCHN* → C2H2* + N*", "face": "NiSi₂(111)", "about": "Part of a network of reactions for the thermal atomic layer deposition of NiSi2 on itself. The slab was cut from the crystal at rev-vdW-DF2's lattice (a = 5.437 Å), and is 10.9 Å thick, with its lowest 50% of atoms held and Si outermost. In rev-vdW-DF2 it had the lowest surface energy of 18 endings of 9 low-index faces that aren't polar, each in its smallest cell, at chemical potentials midway between those of the film's equilibria with its two neighbouring solids. In rev-vdW-DF2's tests of this slab with Cl, CO and an adatom, a finer k-mesh than the energies' moved an energy of adsorption by up to 0.02 eV (2.5%), a wider cell (where the site was the same) by 0.009 eV (1.1%), and more held layers by 0.01 eV (1.2%), where the percentages are of those energies' mean size.", "method": "Plane-wave PAW DFT in our DFT code. rev-vdW-DF2 made the structures and vibrations, from starts that learned potentials proposed, and r²SCAN+rVV10, optB88-vdW and RPBE are single points on those structures. optB88-vdW is close kin to rev-vdW-DF2, so their agreement shows little, and RPBE has no dispersion, so it binds large fragments too weakly. A star marks what is adsorbed. Each fragment is alone in its cell on a clean face, where a film that grows is crowded and rough. Energies are electronic, with no zero-point energy unless they say so. The slab is Ni36Si72, with its lowest 54 atoms held, in a cell of 1.15 nm² by 27.5 Å, with a dipole correction. Its k-mesh is 2×2 shifted for structures and 3×3 shifted for energies, which are extrapolated from a Gaussian smearing of 0.2 eV. Each energy had a search for lower electronic states. rev-vdW-DF2's also tested for a magnet, and the other methods have spin only where it found one. Wavenumbers are with the slab held still, so by the reduced mass the stretch of a bond to one of its atoms is too low, by up to about half where that atom is much the lighter. Reactants and products are each at their lowest found, and apart, from runs that aren't among those timed here. Atoms count as bonded within 1.22 times the sum of their covalent radii plus 0.1 Å, and hollows of different stacking aren't told apart.", "search": "The learned potential PET-MAD began 18 scans and 40 guesses with the bonds half made, and refined the lowest, which it also tried at 24 other places. Another learned potential climbed from 32 copies of the lowest tops. DFT tried 2 of the lowest paths, and a lower one may exist. Moves between sites and conformers are taken to be faster than the step. One calculator jumped between all these structures, which is the likely cause of any warning on its trajectory's energy.", "known_errors": ["Against 15 barriers of small molecules on Ru, Rh, Ir and NiAl, derived from measurements (three are those of functionals that match molecular beams, one of them RPBE), the mean absolute error was 0.41 eV (46% of the mean size) in rev-vdW-DF2, 0.50 (55%) in r²SCAN+rVV10, 0.35 (39%) in optB88-vdW and 0.16 (18%) in RPBE. On average rev-vdW-DF2 put the 7 from the gas 0.56 eV (77%) too low, the 5 splittings on the surface 0.29 eV (31%) too low and the 3 recombinations 0.28 eV (22%) too high. In rev-vdW-DF2, 29 differences between them of over 0.2 eV (0.87 on average) were 58% off, and 86% had the right sign. So rev-vdW-DF2 missed our pass mark (0.2 eV and 25%, with differences under 50% off and 85% right in sign). RPBE met it. Trends between faces are barely tested. No measured case had a halogen, a precursor or a large ligand, or was on Mo or a silicide.", "A random 162 steps were searched again on PET-MAD alone, about three times as hard and from another seed. In rev-vdW-DF2 its top was over 0.1 eV lower (about 14% of a typical barrier) in 24, and that much higher in 11. Only 10 of the lower ones were converged saddles that lead to the products, and those were at most 0.5 eV lower.", "As a test of the program alone, VASP made r²SCAN+rVV10 single points on the same structures for 1099 steps of smaller fragments without spin. Its barriers differed from our DFT code's by a mean 0.004 eV (0.6% of their mean size), and by at most 0.03."], "outcome": "The top is a saddle that was converged on DFT's forces, with a negative curvature along its mode. DFT relaxations from its two sides gave the structures before and after it. Those could stop at 0.05 eV/Å, so either may be a shelf and no true minimum.", "top_above_the_reactants_eV": {"rev-vdW-DF2": 1.94, "r²SCAN+rVV10": 2.17, "optB88-vdW": 1.86, "RPBE": 1.93, "range": "0.31 eV, 16% of their mean size (0.31 eV without RPBE)"}, "reaction_energy_eV": {"rev-vdW-DF2": 1.12, "r²SCAN+rVV10": 1.35, "optB88-vdW": 1.03, "RPBE": 1.16, "range": "0.32 eV, 27% of their mean size (0.32 eV without RPBE)", "signs": "agree"}, "rates": {"about": "By transition-state theory, at kT/h over the highest in free energy of the top and the two sides, with no tunnelling, diffusion or count of equivalent paths. Where two fragments meet, a constant is per site, and is to be multiplied by both coverages. The adsorbate's atoms vibrate harmonically on a rigid slab, with imaginary modes and those under 50 cm⁻¹ raised to that, which understates the entropy of what is loosely bound.", "°C": [200, 300, 400], "forward": {"rev-vdW-DF2_zero_point_change_to_the_top_eV": -0.09, "rev-vdW-DF2_prefactor_over_the_top_at_300_°C_per_s": "5.2e+12", "log10_rate_constant_per_s": {"rev-vdW-DF2": [-7.1, -3.6, -1.1], "r²SCAN+rVV10": [-9.6, -5.6, -2.9], "optB88-vdW": [-6.2, -2.9, -0.5], "RPBE": [-7.0, -3.5, -1.1], "range": [3.4, 2.7, 2.4], "range_without_RPBE": [3.4, 2.7, 2.4]}}, "backward": {"rev-vdW-DF2_zero_point_change_to_the_top_eV": -0.04, "rev-vdW-DF2_prefactor_over_the_top_at_300_°C_per_s": "9.8e+12", "log10_rate_constant_per_s": {"rev-vdW-DF2": [4.6, 6.1, 7.2], "r²SCAN+rVV10": [4.6, 6.1, 7.2], "optB88-vdW": [4.6, 6.1, 7.2], "RPBE": [5.1, 6.5, 7.5], "range": [0.5, 0.4, 0.3], "range_without_RPBE": [0.0, 0.0, 0.0]}}}, "in_rev-vdW-DF2": {"apart": {"CHCHN*": "C to 1 Si; N to 1 Ni and 1 Si", "C2H2*": "C to 1 Ni and 1 Si (×2)", "N*": "N to 1 Ni and 2 Si"}, "along_the_path": {"before": {"eV_against_the_top_on_the_structures_mesh": -1.91, "parting_C3–N5_Å": 1.43, "bonded": "C to 1 Si; N to 1 Ni and 2 Si"}, "top": {"eV_against_the_top_on_the_structures_mesh": 0.0, "parting_C3–N5_Å": 1.99, "bonded": "C to 1 Si (×2); N to 1 Ni and 2 Si"}, "after": {"eV_against_the_top_on_the_structures_mesh": -0.77, "parting_C3–N5_Å": 2.7, "bonded": "C to 1 Si (×2); N to 1 Ni and 2 Si"}}, "at_the_top": {"bonds_to_the_slab_Å": {"C1–Si(s)": [1.86], "C3–Si(s)": [2.02], "N5–Si(s)": [1.77, 1.77], "N5–Ni(s)": [2.09]}, "own_bonds_Å": {"C1–H2": 1.1, "C1–C3": 1.37, "C3–H4": 1.1}, "bader_charge_e": -2.67, "bader_charges_e": {"C1": -0.73, "H2": 0.05, "C3": -0.37, "H4": 0.06, "N5": -1.67}, "work_function_eV": {"clean": 4.74, "with_it": 4.53}, "d_band_centre_of_the_bonded_atoms_when_clean_eV": -2.67, "largest_move_of_a_slab_atom_Å": 0.87, "wavenumbers_cm-1": "380i 193 289 363 419 435 581 610 661 883 1034 1169 1306 3006 3029", "structure_Å": "C1 0.00 0.00 1.68; H2 0.02 0.72 2.51; C3 -0.31 -1.31 1.95; H4 -0.40 -1.65 2.99; N5 0.96 -2.48 0.97; Si(s) 0.49 0.54 -0.03; Si(s) -0.74 -2.76 0.61; Ni(s) 0.62 -1.65 -0.92; Si(s) 2.46 -2.81 0.10"}}, "notes_on_the_results": {"doubts": ["The top moves an atom of the slab by 0.87 Å, so it doesn't simply lie on the face as that was cut."]}, "run_times": ["a search for a fragment's poses with the learned potential PET-MAD (113 atoms): 544 s on 16 vCPUs (AMD EPYC).", "a search for a step's saddles with the learned potential PET-MAD (113 atoms): 1,652 s on 16 vCPUs (Intel Xeon).", "rev-vdW-DF2 search for a saddle and its ends in our DFT code, with the learned potential PET-MAD choosing the steps (113 atoms): 869 s on 16 vCPUs (Intel Xeon).", "rev-vdW-DF2 relaxation of a slab in our DFT code (108 atoms): 33 s on 16 vCPUs (AMD EPYC).", "rev-vdW-DF2 single point on a slab in our DFT code, with a search for lower electronic states, 3 runs (108 to 113 atoms): 26 to 379 s each on 16 vCPUs (AMD EPYC).", "r²SCAN+rVV10 single point on a slab in our DFT code, with a search for lower electronic states, 2 runs (108 to 113 atoms): 128 to 190 s each on 16 vCPUs (AMD EPYC).", "optB88-vdW single point on a slab in our DFT code, with a search for lower electronic states, 2 runs (108 to 113 atoms): 47 to 116 s each on 16 vCPUs (AMD EPYC, Intel Xeon).", "RPBE single point on a slab in our DFT code, with a search for lower electronic states, 2 runs (108 to 113 atoms): 45 to 65 s each on 16 vCPUs (AMD EPYC, Intel Xeon).", "searches for saddles and their ends with a learned potential, and not DFT (113 atoms): 9 s on one shared H100.", "rev-vdW-DF2 force constants of an adsorbate by finite differences in our DFT code (113 atoms): 1,131 s on 16 vCPUs (Intel Xeon)."]}